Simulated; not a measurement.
{"fragment": "AlFI", "formula": "AlFI", "face": "Al₃Ta(110)", "about": "Part of a network of reactions for the thermal atomic layer deposition of Al3Ta on itself. The slab was cut from the crystal at rev-vdW-DF2's lattice (a = 3.846, c = 8.550 Å), and is 8.1 Å thick, with its lowest 57% of atoms held and Al outermost. In rev-vdW-DF2 it had the lowest surface energy of 23 endings of 9 low-index faces that aren't polar, each in its smallest cell, at chemical potentials midway between those of the film's equilibria with its two neighbouring solids. In rev-vdW-DF2's tests of this slab with Cl, CO and an adatom, a finer k-mesh than the energies' moved an energy of adsorption by up to 0.01 eV (0.7%), a wider cell (where the site was the same) by 0.01 eV (0.6%), and more held layers by 0.04 eV (2.3%), where the percentages are of those energies' mean size.", "method": "Plane-wave PAW DFT. rev-vdW-DF2 made the structures and vibrations, from starts that learned potentials proposed, and r²SCAN+rVV10, optB88-vdW and RPBE are single points on those structures. optB88-vdW is close kin to rev-vdW-DF2, so their agreement shows little, and RPBE has no dispersion, so it binds large fragments too weakly. A star marks what is adsorbed. Each fragment is alone in its cell on a clean face, where a film that grows is crowded and rough. Energies are electronic, with no zero-point energy unless they say so. The slab is Al66Ta18, with its lowest 48 atoms held, in a cell of 1.40 nm² by 25 Å, with a dipole correction. Its k-mesh is 2×2 shifted for structures and 3×3 for energies, which are extrapolated from a Gaussian smearing of 0.2 eV. Each energy had a search for lower electronic states. rev-vdW-DF2's also tested for a magnet, and the other methods have spin only where it found one. Free molecules and solids were relaxed in rev-vdW-DF2 too, in cells and meshes of their own, and each method has one cutoff for them and the slab. Atoms count as bonded within 1.22 times the sum of their covalent radii plus 0.1 Å, and hollows of different stacking aren't told apart. Wavenumbers are with the slab held still, so by the reduced mass the stretch of a bond to one of its atoms is too low, by up to about half where that atom is much the lighter.", "search": "The learned potential PET-MAD relaxed 112 starts, which were made by docking it at random sites. It then tried 64 changes to the lowest. Another learned potential relaxed 144 more starts. DFT relaxed 4 of the proposed structures.", "known_errors": ["Against 9 binding energies of H, O and small molecules on Ru, Rh and Ir, derived from measurements, the mean absolute error was 0.33 eV (29% of the mean size) in rev-vdW-DF2, 0.49 (43%) in r²SCAN+rVV10, 0.33 (29%) in optB88-vdW and 0.29 (25%) in RPBE. In rev-vdW-DF2, all of them were too strong. RPBE's error is mostly that of NH₃ and two alkanes, which it binds too weakly or not at all. In rev-vdW-DF2, 7 differences between them of over 0.2 eV (0.61 on average) were 25% off, and 100% had the right sign. So rev-vdW-DF2 missed our pass mark (0.2 eV and 25%, with differences under 50% off and 85% right in sign). Trends between faces are barely tested. No measured case had a halogen, a precursor or a large ligand, or was on Mo or a compound.", "In all 26 whole reactions that were checked against tabulated enthalpies (of metal halides, carbonyls and RuO₄), all four methods put the way from the gaseous precursor to the film too far uphill, by a mean 1.6 to 1.9 eV a molecule (47% to 57% of the mean size). Their spread doesn't show this error, and how it's shared among the steps is unknown.", "A random 75 early fragments were searched again, about three times as hard and from another seed. In rev-vdW-DF2 that found a state over 0.1 eV lower (3% of a mean formation energy) in 6 of them, by at most 0.8 eV. The larger ones among them had had about 50 to 65 starts on PET-MAD, where later ones have 112."], "first_starts_that_became_something_else_on_PET-MAD": {"AlI* + F*": 2, "AlF* + I*": 2}, "formation_energy_eV": {"reaction": "Al(solid) + HF(g) + HI(g) → AlFI* + H2(g)", "rev-vdW-DF2": -3.44, "r²SCAN+rVV10": -3.63, "optB88-vdW": -3.64, "RPBE": -2.86, "range": "0.78 eV, 23% of their mean size (0.20 eV without RPBE)", "signs": "agree"}, "in_rev-vdW-DF2": {"bonded": "Al to 4 Al and 1 Ta; F to 1 Al", "bonds_to_the_slab_Å": {"Al1–Ta(s)": [2.61], "Al1–Al(s)": [2.77, 2.93, 2.95, 3.06], "F2–Al(s)": [1.97]}, "own_bonds_Å": {"Al1–F2": 1.82, "Al1–I3": 2.53}, "bader_charge_e": -0.44, "bader_charges_e": {"Al1": 1.23, "F2": -0.97, "I3": -0.7}, "work_function_eV": {"clean": 4.01, "with_it": 4.24}, "d_band_centre_of_the_bonded_atoms_when_clean_eV": 0.47, "largest_move_of_a_slab_atom_Å": 0.13, "wavenumbers_cm-1": "16 23 83 107 154 188 250 393 509", "poses_and_their_eV_above_it_on_the_structures_mesh": [["Al to 4 Al and 1 Ta; F to 1 Al", 0.0], ["Al to 4 Al and 1 Ta; I to 1 Al", 0.07], ["Al to 4 Al and 1 Ta; I to 1 Al", 0.08]], "structure_Å": "Al1 0.00 0.00 1.36; F2 -1.09 -1.35 1.91; I3 1.06 1.06 3.40; Ta(s) 0.13 0.11 -1.25; Al(s) 1.53 -2.06 -0.05; Al(s) -1.27 2.29 0.00; Al(s) -1.31 -2.09 0.09; Al(s) 1.51 2.28 -0.01"}, "run_times": ["a search for a fragment's poses with the learned potential PET-MAD (87 atoms): 587 s on 16 vCPUs (Intel Xeon).", "relaxations with a learned potential, and not DFT (87 atoms): 16 s on one shared H100.", "rev-vdW-DF2 relaxation of a slab, 5 runs (84 to 87 atoms): 35 to 353 s each on 16 vCPUs (AMD EPYC, Intel Xeon).", "rev-vdW-DF2 single point on a slab, with a search for lower electronic states, 4 runs (84 to 87 atoms): 18 to 1,084 s each on 16 vCPUs (AMD EPYC, Intel Xeon).", "r²SCAN+rVV10 single point on a slab, with a search for lower electronic states, 2 runs (84 to 87 atoms): 122 to 126 s each on 16 vCPUs (AMD EPYC).", "optB88-vdW single point on a slab, with a search for lower electronic states, 2 runs (84 to 87 atoms): 29 to 44 s each on 16 vCPUs (AMD EPYC).", "RPBE single point on a slab, with a search for lower electronic states, 2 runs (84 to 87 atoms): 28 to 58 s each on 16 vCPUs (AMD EPYC, Intel Xeon).", "rev-vdW-DF2 force constants of an adsorbate by finite differences in the DFT code (87 atoms): 250 s on 16 vCPUs (AMD EPYC)."]}